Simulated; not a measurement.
{"formula": "Y6C2SeS3", "space_group": "C2/m", "property": "optical response and colour of a metal", "method": {"name": "r²SCAN", "program": "dft", "known_error": "In our tests on 21 metals, its reflectance near 633 nm missed the measured one by 4 percentage points in the median, but by 19 to 28 in copper, TiN and AuAl₂, and in an earlier test by 38 in VN."}, "notes": ["The spectrum is that of independent particles, without local fields or spin–orbit coupling. The free electrons' damping isn't calculated, but taken as 0.1 eV. The transitions between bands are smeared by 0.1 eV, and their lifetimes, which would smooth peaks and dips, are left out.", "A reflectance is a flat surface's at normal incidence, and the colour is that of its mirror reflection in daylight. They and ε are means over polarisations. The film is free-standing and has that mean ε, and the sunlight is AM1.5G. The sphere is far smaller than the wavelength, and a value for a range is a mean over photon energy.", "The lowest plasmon is taken as the first energy at which ε₁ rises through zero with an ε₂ under 2, or under 5 if that zero is sharp. The strongest peak of energy loss can lie far higher."], "values": {"unscreened_plasma_energy_of_free_electrons_eV": 3.39, "least_unscreened_plasma_energy_over_polarisations_eV": 2.89, "polarisation_of_plasmon_and_onset": "in the direction in which the crystal conducts best", "lowest_plasmon_eV": 1.54, "interband_onset_eV": null, "width_of_clear_window_above_plasmon_eV": 0.0, "reflectance_percent": {"450 nm": 24, "550 nm": 23, "633 nm": 22, "650 nm": 21}, "permittivity_at_633_nm": {"ε1": 5.2, "ε2": 4.1}, "interband_ε2": {"0.5 eV": 17, "0.75 eV": 10, "1 eV": 9.6, "1.25 eV": 3.9, "1.5 eV": 2.5, "2 eV": 4.2, "3 eV": 4.6, "5 eV": 6.7}, "colour_CIELAB": {"L*": 55, "a*": 0, "b*": -1, "C*": 1}, "sunlight_absorbed_by_an_opaque_piece_percent": 65, "daylight_through_a_10_nm_film_percent": 61, "width_of_hyperbolic_range_eV": 0.0, "absorption_of_a_small_sphere_in_water_um2_per_um3": {"400 to 700 nm": 13, "700 to 1350 nm": 18}, "mean_interband_ε2_from_800_to_2500_nm": 7.8}, "structure": {"cell": {"a": 16.786, "b": 3.795, "c": 7.84, "beta": 103.42}, "sites": [["Y", "4i", 0.1732, 0, 0.124], ["Y", "4i", 0.1759, 0, 0.5645], ["Y", "4i", 0.4822, 0, 0.729], ["C", "4i", 0.3313, 0, 0.6642], ["Se", "2a", 0, 0, 0], ["S", "2c", 0, 0, 0.5], ["S", "4i", 0.3384, 0, 0.165]], "relaxed_in": "r²SCAN", "starting_structure": "a calculated one from the Alexandria database"}, "ground_state": {"method": "r²SCAN", "program": "dft", "energy_above_hull_meV_per_atom": 25, "magnetic_order": "none"}, "notes_on_the_results": {"notes": ["The free electrons' plasma energy is 3.39 eV (3.8 along b, 3.5 nearly perpendicular to the bc plane and 2.9 at 7° from c). The plasmon is given for light polarised in the direction in which the crystal conducts best. With the transitions between bands, the lowest plasmon lies at 1.54 eV, where that polarisation's ε₁ rises through zero and ε₂, with the free electrons' part, is 2.2. With such a loss a zero counts only if its width is under a fifth of its energy, and this one's width is 0.27 eV, which depends on the assumed damping.", "Up to 8 eV, the mean ε₂ of the transitions between bands has a local peak of 8.3 at 6.9 eV. For light polarised in the direction in which the crystal conducts best, the ε₂ of the transitions between bands is already over 1 at 0.3 eV, the lowest energy that is looked at, so no onset is given. It is over 1 at the plasmon, so no clear window, in which it would stay under 1, opens there.", "At 633 nm, depending on the polarisation, the reflectance runs from 21 to 24%, a contrast of 3 points.", "Between 0.5 and 5 eV, a small sphere of it in water absorbs with its most prominent peak at 1.36 eV, where its cross-section for each volume is 33 μm² per μm³ and ε is −3.4 + 2.8i for the polarisation that absorbs most. The sphere's plasmon needs ε₁ near −3.5 and a small ε₂.", "From 7.02 eV to 7.55 eV, ε₁ is negative for one polarisation and positive for another, and that is the widest of several such stretches. But to count as hyperbolic it has to be larger in size than ε₂ in both, and no such range is 0.05 eV wide. Within that stretch it comes nearest at 7.34 eV, where ε is −0.73 + 7.3i at 50° from a and 0.77 + 7.8i at 37° from c."]}, "run_times": {"this_property": ["r²SCAN single point with independent-particle optics (12 atoms, 288 k-points, 144-point k-mesh for the optics, 155 bands, k·p interpolation between the k-points): 34 s on 16 vCPUs (AMD EPYC)."]}}